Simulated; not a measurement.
{"formula": "HfZr4N4", "space_group": "I4/m", "property": "relaxed structure and formation energy", "method": {"name": "r²SCAN", "program": "dft", "known_error": "On compounds other than oxides and halides in our tests, it missed measured formation enthalpies by 0.06 eV per atom and volumes by 1.6% on average. Its competing phases and elements may have used any of our builds. Put on one zero, their energies agreed within 0.13 meV per atom in nine of ten, but about one magnetic run in fifty ended in another state."}, "notes": ["A learned potential took the relaxation's first steps, and DFT finished it. No distortion of lower symmetry was looked for, except any that an order of spins or orbitals brings, so the crystal may be unstable against one.", "The values with spin–orbit coupling rest on a further run, with no atom moved. All the others leave it out.", "The hull is built from a list of measured and predicted phases of these elements, in the same method. Most of those were relaxed by a learned potential and then loosely by DFT, which in a few left the potential's cell as it was.", "In our tests the cohesive energies of 22 transition metals missed by 0.4 eV per atom on average, and a compound carries its elements' errors in proportion.", "The states at the Fermi level are averaged over about 0.1 eV.", "The formation energy is relative to hcp Hf, ω-Zr (lower in r²SCAN than its usual form) and N₂ molecules.", "Our list of phases has no other structure of this formula, so none was compared."], "values": {"formation_energy_eV_per_atom": -1.743, "energy_above_hull_meV_per_atom": 27, "cohesive_energy_eV_per_atom": 7.11, "band_gap_eV": 0.0, "states_at_fermi_level_per_eV_per_atom": 0.45, "unenhanced_sommerfeld_coefficient_mJ_per_K2_per_mol_of_atoms": 1.06, "density_g_per_cm3": 8.29, "volume_Å3_per_atom": 13.34, "magnetic_order": "none", "formation_energy_with_spin_orbit_eV_per_atom": -1.743, "band_gap_with_spin_orbit_eV": 0.0, "states_at_fermi_level_with_spin_orbit_per_eV_per_atom": 0.45, "dimensions_of_bonding": 3, "is_polar": false, "nearest_neighbours_Å": {"Zr–N": 2.21, "Hf–N": 2.25}, "neighbours": {"Hf": "4 N at 2.25 Å and 12 Zr (4 at 3.16 and 8 at 3.29 Å)", "Zr": "5 N at 2.21 to 2.33 Å, 9 Zr (1 at 3.15, 6 at 3.23 and 2 at 3.29 Å) and 3 Hf (1 at 3.16 and 2 at 3.29 Å)", "N": "5 Zr at 2.21 to 2.33 Å and 1 Hf at 2.25 Å"}, "lowest_mixture_of_other_formulas": [{"formula": "HfZrN2", "space_group": "P6_3/mmc", "share_of_atoms": 0.444, "formation_energy_eV_per_atom": -1.97, "structure_is_from": "Alexandria"}, {"formula": "Zr2N", "space_group": "P4_2/mnm", "share_of_atoms": 0.333, "formation_energy_eV_per_atom": -1.38, "structure_is_from": "the Materials Project"}, {"formula": "ZrN", "space_group": "P6_3/mmc", "share_of_atoms": 0.222, "formation_energy_eV_per_atom": -1.953, "structure_is_from": "our own calculations"}], "energy_above_that_mixture_meV_per_atom": 27}, "structure": {"cell": {"a": 7.176, "c": 4.661}, "sites": [["Hf", "2a", 0, 0, 0], ["Zr", "8h", 0.193, 0.3951, 0], ["N", "8h", 0.0988, 0.7019, 0]], "relaxed_in": "r²SCAN", "before_relaxation": {"source": "a calculated one from the Alexandria database", "space_group": "I4/m", "cell": {"a": 7.226, "c": 4.676}, "sites": [["Hf", "2a", 0, 0, 0], ["Zr", "8h", 0.1924, 0.3947, 0], ["N", "8h", 0.0985, 0.7031, 0]]}}, "notes_on_the_results": {"notes": ["Through its 4 N, Hf shares edges with 4 Zr, and corners with 12 Zr. Through its 5 N, Zr shares edges with 1 Hf and 7 Zr, and corners with 3 Hf and 6 Zr (Zr–N–Zr 92 to 179°).", "The ZrN in the mixture lies 16 meV per atom below a measured form, which is in space group Fm-3m (COD 1538058).", "The relaxed crystal is itself among the listed phases, one from Alexandria.", "No lower state came from starting with parallel spins. The first, coarse run had moments, which died in the relaxation."]}, "run_times": {"relaxation_and_ground_state": ["The learned potential PET-MAD, first guess at the structure, which DFT may not use (9 atoms): 17 s on 4 vCPUs (Intel Xeon).", "r²SCAN single point, 5 runs (9 atoms): from 9 s (256 k-points, light settings) to 22 s (768 k-points) on 4 vCPUs (AMD EPYC), summing to 66 s.", "r²SCAN relaxation, 2 runs (9 atoms, 320 k-points, spin-polarised, 6 steps): 12 to 14 s each on 16 vCPUs.", "r²SCAN single point with band energies (9 atoms, 360 k-points, bands at 282 k-points): 10 s on 16 vCPUs (AMD EPYC).", "r²SCAN single point with density of states (9 atoms, 192 k-points, 1,536-point k-mesh for the density of states): 9 s on 16 vCPUs (AMD EPYC).", "r²SCAN+SOC single point with density of states (9 atoms, 192 k-points, 1,536-point k-mesh for the density of states): 18 s on 16 vCPUs (AMD EPYC).", "Together these used 22 vCPU-minutes."]}}